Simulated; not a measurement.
{"formula": "Rb2BaCr2O8", "space_group": "R-3m", "property": "refractive index and optical absorption", "method": {"name": "r²SCAN by independent particles, moved to HSE06's gap, without excitons, local fields, phonons or spin–orbit coupling", "program": "dft", "known_error": "In our tests on 54 crystals with direct gaps over 1.2 eV, it missed the refractive index measured below the gap by 3% on average, while Abbe numbers were about a quarter too high, and absorption near the edge was often only half the measured."}, "notes": ["The chromate ion also absorbs light below this gap, by an excitation within the ion, so the gap is no edge of absorption. The onsets and the Abbe number are then too high, and the index too low.", "The onsets share the error of HSE06's gap. We have no test on chromates, and in our tests on 35 oxides of other early transition metals with wide gaps, HSE06 lay 1.0 eV above the measured edge of absorption on average.", "Coordinates of k are in the reciprocal axes of the conventional cell.", "The remaining notes are on the crystal's structure and ground state.", "In a chromate or an alkali metal's vanadate, the gap in r²SCAN can be too wide, as four were by 15 to 23% in our tests."], "structure": {"cell": {"a": 5.788, "c": 22.318}, "sites": [["Rb", "6c", 0, 0, 0.2007], ["Ba", "3a", 0, 0, 0], ["Cr", "6c", 0, 0, 0.4027], ["O", "6c", 0, 0, 0.3295], ["O", "18h", 0.1548, 0.8452, 0.5731]], "relaxed_in": "r²SCAN", "starting_structure": "a calculated one from the Materials Cloud three-dimensional crystals database, as copied in the data set Massive Atomic Diversity"}, "values": {"refractive_index_at_long_wavelengths": 1.92, "electronic_permittivity": 3.69, "refractive_index_at_589_nm": 1.98, "refractive_index_at_589_nm_by_polarisation": {"across c": 1.98, "along c": 1.97}, "birefringence_at_long_wavelengths": 0.01, "birefringence_at_589_nm": 0.013, "abbe_number": 22, "onset_of_direct_absorption_at_1_per_μm_eV": 4.65, "onset_above_band_gap_eV": 0.18, "onset_of_direct_absorption_at_10_per_μm_eV": 4.66, "direct_absorption_at_589_nm_per_μm": 0, "efficiency_of_an_ideal_solar_cell_0.5_μm_thick_by_direct_absorption_percent": 0.0}, "ground_state": {"method": "r²SCAN", "program": "dft", "energy_above_hull_meV_per_atom": 0, "magnetic_order": "none"}, "notes_on_the_results": {"notes": ["Every transition is moved up by 1.17 eV, which makes the least direct gap 4.65 eV, as in HSE06. The band gap in HSE06 is 4.47 eV, and without phonons nothing is absorbed between the two.", "The transition across r²SCAN's least direct gap, at the zone-boundary point k = (0, 0, 1.5), is weak: its Kane energy 2|p|²/m is 0.63 eV, as a mean over polarisations (0.95 across c and 0.00 along c). That is summed over the 2 transitions within about 0.03 eV of the lowest. The first transition at that point whose mean Kane energy is 1 eV or more lies 0.11 eV higher. But absorption is strong just above that gap, so the transition across the least direct gap doesn't describe the edge.", "Up to 12 eV, the mean ε₂, smoothed, has 6 peaks, of which the lowest in energy and the most prominent are 7.8 at 4.9 eV, 5.0 at 6.8 eV, 5.8 at 8.0 eV and 3.7 at 9.8 eV."]}, "run_times": {"this_property": ["HSE06 single point with band energies (13 atoms, 25 k-points, bands at 4 k-points): 12 s on 16 vCPUs (AMD EPYC).", "r²SCAN single point with independent-particle optics, 2 runs (13 atoms, 108 k-points): 16 s (1 k-point for the optics, 38 empty bands) and 7.5 min (60 empty bands) on 4 vCPUs (AMD EPYC).", "Together these used 34 vCPU-minutes."]}}